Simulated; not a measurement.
{"formula": "Co3Pt", "space_group": "P6_3/mmc", "property": "relaxed structure and formation energy", "method": {"name": "r²SCAN", "program": "dft", "known_error": "On magnetic metals in our tests, it missed measured formation enthalpies by 0.08 eV per atom and volumes by 2% on average. Its competing phases and elements may have used one too. Put on one zero, their energies agreed within 0.13 meV per atom in nine of ten, but about one magnetic run in fifty ended in another state."}, "notes": ["A learned potential took the relaxation's first steps, and DFT finished it. No distortion of lower symmetry was looked for, except any that an order of spins or orbitals brings, so the crystal may be unstable against one.", "The values with spin–orbit coupling rest on a further run, with no atom moved and the spins started along c. All the others leave it out.", "The hull is built from a list of measured and predicted phases of these elements, in the same method. Most of those were relaxed by a learned potential and then loosely by DFT, which in a few left the potential's cell as it was.", "In our tests the cohesive energies of 22 transition metals missed by 0.4 eV per atom on average, and a compound carries its elements' errors in proportion.", "The states at the Fermi level are averaged over about 0.1 eV.", "The formation energy is relative to ferromagnetic fcc Co (lower in r²SCAN than its usual form) and fcc Pt.", "The relaxed crystal is itself among the listed phases, one from the Materials Project.", "r²SCAN puts the magnetic metals Cr, Fe and Co too low in energy beside many of their compounds, so one that has been made can seem unstable, most of all where that element is among its competing phases. In our tests, the formation energies of CoSb, Co₂P, Zr₂Co, HfCo₂, FeGe, FeSi and Cr₃Si lay about 0.1 to 0.2 eV per atom above measured ones, but those of Pt's alloys with Cr or Fe (CrPt₃, FePt, FePt₃ and Fe₃Pt) lay about as far below.", "r²SCAN can give a metal moments that are too large, or that the real one lacks, and can choose the wrong order."], "structure": {"cell": {"a": 5.194, "c": 4.108}, "sites": [["Co", "6h", 0.8433, 0.6866, 0.25], ["Pt", "2c", "1/3", "2/3", 0.25]], "relaxed_in": "r²SCAN", "before_relaxation": {"source": "a calculated one from the Materials Project", "space_group": "P6_3/mmc", "cell": {"a": 5.193, "c": 4.114}, "sites": [["Co", "6h", 0.8435, 0.687, 0.25], ["Pt", "2c", "1/3", "2/3", 0.25]]}}, "values": {"formation_energy_eV_per_atom": -0.117, "energy_above_hull_meV_per_atom": 0, "cohesive_energy_eV_per_atom": 5.08, "band_gap_eV": 0.0, "states_at_fermi_level_per_eV_per_atom": 0.49, "unenhanced_sommerfeld_coefficient_mJ_per_K2_per_mol_of_atoms": 1.16, "density_g_per_cm3": 12.87, "volume_Å3_per_atom": 12.0, "magnetic_order": "ferromagnetic", "kind_of_order_is_decided_in_this_method": true, "net_moment_μB_per_formula_unit": 6.03, "formation_energy_with_spin_orbit_eV_per_atom": -0.112, "band_gap_with_spin_orbit_eV": 0.0, "states_at_fermi_level_with_spin_orbit_per_eV_per_atom": 0.51, "dimensions_of_bonding": 3, "is_polar": false, "nearest_neighbours_Å": {"Co–Co": 2.44, "Co–Pt": 2.6}, "neighbours": {"Co": "8 Co (2 at 2.44, 4 at 2.49 and 2 at 2.75 Å) and 4 Pt at 2.60 Å [anticuboctahedron]", "Pt": "12 Co at 2.60 Å [anticuboctahedron]"}, "shortest_distances_of_other_pairs_Å": {"Pt–Pt": 3.63}, "lowest_mixture_of_other_formulas": [{"formula": "CoPt", "space_group": "P4/mmm", "share_of_atoms": 0.5, "formation_energy_eV_per_atom": -0.136, "structure_is_from": "the Materials Project"}, {"formula": "Co", "share_of_atoms": 0.5}], "energy_above_that_mixture_meV_per_atom": -49}, "notes_on_the_results": {"notes": ["Another structure of this formula, one built by analogy with a form of Ni₃Pt, in space group Pm-3m, lies 33 meV per atom above the crystal."]}, "run_times": {"relaxation_and_ground_state": ["The learned potential PET-OMat, first guess at the structure, which DFT may not use (8 atoms): 7 s on 4 vCPUs (Intel Xeon).", "r²SCAN single point, 9 runs: from 4 s (8 atoms, 150 k-points, spin-polarised) to 59 s (8 atoms, 640 k-points, spin-polarised, light settings) on 4 vCPUs, summing to 3.3 min.", "r²SCAN single point, 2 runs (16 atoms, 320 k-points, spin-polarised, light settings): 8 to 22 s each on 16 vCPUs.", "r²SCAN single point, 2 runs (16 atoms, spin-polarised, light settings): 3 s (320 k-points) and 5 s (384 k-points) on one H100 GPU.", "r²SCAN relaxation (8 atoms, 441 k-points, spin-polarised, 6 steps): 3 s on one H100 GPU.", "r²SCAN relaxation, 3 runs (spin-polarised): from 21 s (8 atoms, 1,200 k-points, 4 steps) to 99 s (16 atoms, 210 k-points, 7 steps) on 4 vCPUs, summing to 3.5 min.", "r²SCAN single point, 2 runs (8 atoms, 640 k-points, spin-polarised, light settings): 26 s to 3.9 min each on 4 vCPUs (AMD EPYC).", "r²SCAN single point (16 atoms, 320 k-points, spin-polarised, light settings): 23 s on 16 vCPUs (AMD EPYC).", "r²SCAN single point with band energies (8 atoms, 1,200 k-points, bands at 209 k-points, spin-polarised): 60 s on 4 vCPUs (Intel Xeon Platinum 8259CL).", "r²SCAN single point with density of states (8 atoms, 252 k-points, 2,016-point k-mesh for the density of states, spin-polarised): 20 s on 4 vCPUs (Intel Xeon Platinum 8488C).", "r²SCAN+SOC single point with density of states (8 atoms, 252 k-points, 2,016-point k-mesh for the density of states): 3.5 min on 4 vCPUs (AMD EPYC).", "Together these used 78 vCPU-minutes and 12 s of an H100."]}}